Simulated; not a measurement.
{"formula": "NaTlMnBr6", "space_group": "P312", "property": "band gap", "method": {"name": "HSE06, without phonons or spin–orbit coupling, but for the values that name the coupling", "program": "dft", "known_error": "In our tests on 44 magnetic insulators of 3d metals, HSE06 missed the measured gap, mostly an edge of absorption, by 0.7 eV on average, and was usually too wide."}, "notes": ["Whether the gap is direct is judged in the zone of the magnetic cell, which is twice as large as the crystal's primitive cell and folds its bands.", "That is with the moments along c, and is only an estimate, since a magnet's band edges may be other states in the two methods.", "The remaining notes are on the crystal's structure and ground state.", "r²SCAN+U+rVV10 can choose the wrong magnetic order, or give one to a crystal that really has none."], "values": {"band_gap_eV": 1.13, "gap_type": "indirect", "least_direct_gap_eV": 1.36, "band_gap_with_spin_orbit_eV": 1.12, "sizes_of_the_largest_moments_within_atomic_spheres_μB": {"Mn": 4.54}}, "structure": {"cell": {"a": 6.882, "c": 6.198}, "sites": [["Na", "1a", 0, 0, 0], ["Tl", "1d", "1/3", "2/3", 0.5], ["Mn", "1e", "2/3", "1/3", 0], ["Br", "6l", 0.3501, 0.0138, 0.7468]], "relaxed_in": "r²SCAN+U+rVV10 (U = 1.7 eV on Mn)", "starting_structure": "a calculated one from the Alexandria database"}, "ground_state": {"method": "r²SCAN+U+rVV10", "program": "dft", "energy_above_hull_meV_per_atom": 68, "band_gap_eV": 0.61, "band_gap_with_spin_orbit_eV": 0.6, "magnetic_order": "antiferromagnetic"}, "notes_on_the_results": {"notes": ["The gap with spin–orbit coupling is HSE06's, less the 0.01 eV that the coupling takes from the gap in r²SCAN+U+rVV10 on this structure."]}, "run_times": {"this_property": ["HSE06 single point with band energies (18 atoms, 18 k-points, bands at 6 k-points, spin-polarised): 2.5 min on 16 vCPUs (Intel Xeon)."]}}